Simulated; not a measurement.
{"formula": "V3FeRu2", "space_group": "P4/mmm", "property": "orbital make-up of the electronic states", "method": {"name": "r²SCAN, with Löwdin's projections of the states", "program": "our DFT code", "known_error": "In our tests on 61 crystals, our DFT code and VASP agreed within 0.05 eV on a centre and 1 point on a share nine times in ten, but another choice of orbitals often changes a share by 10 to 60% of itself, and typically moves a centre by 0.1 eV, or by 0.3 for an early metal's d and 0.7 for a metal's p."}, "notes": ["Our DFT code projects the states on free atoms' orbitals, made orthogonal by Löwdin's method, and our own script averages over energy, so counts and shares are approximate.", "A shell's centre is the mean energy of the middle 80% of its filled states, over all its element's atoms, and its marks are the means around their 10% and 90% points. Its count includes its share of the bonds, so a formally empty shell has one too.", "Energies are from the Fermi level, and states are counted down to −12 eV, or −17 for V 3d. A shell may have gaps between its marks, so its centre is a mean and needn't be a level. Weight in a distant band can pull a mark far out, and the centre too.", "Densities of states are of both spins, and are converged to about 5%, except beside narrow peaks and in dips. Those at the Fermi level are averaged over about 0.1 eV, so beside a steep edge they take in its tail.", "The rest of the states lies in shells that aren't named, such as most elements' outer s, or in no orbital, as between the atoms. Most metals' empty p shells aren't projected on, so their neighbours' counts and shares take in part of that weight.", "The remaining notes are on the crystal's structure and ground state.", "r²SCAN puts the magnetic metals Cr, Fe and Co too low in energy beside many of their compounds, so one that has been made can seem unstable, most of all where that element is among its competing phases.", "r²SCAN can give a metal moments that are too large, or that the real one lacks, and can choose the wrong order."], "structure": {"cell": {"a": 2.962, "c": 8.902}, "sites": [["V", "1a", 0, 0, 0], ["V", "2g", 0, 0, 0.3418], ["Fe", "1d", 0.5, 0.5, 0.5], ["Ru", "2h", 0.5, 0.5, 0.1737]], "relaxed_in": "r²SCAN", "starting_structure": "a calculated one from the Alexandria database"}, "values": {"filled_shells": {"V 3d": {"electrons_per_atom": 3.8, "centre_eV": -2.52, "lower_mark_eV": -4.8, "upper_mark_eV": -0.4}, "Fe 3d": {"electrons_per_atom": 6.7, "centre_eV": -2.68, "lower_mark_eV": -4.4, "upper_mark_eV": -0.9}, "Ru 4d": {"electrons_per_atom": 7.3, "centre_eV": -3.55, "lower_mark_eV": -5.2, "upper_mark_eV": -1.7}}, "states_at_the_fermi_level_per_eV_per_atom": 1.03, "mean_states_per_eV_per_atom_in_ranges_from_the_fermi_level": {"−1.5 to 0 eV": 0.69, "−0.3 to 0 eV": 0.93, "0 to 0.3 eV": 1.15, "0 to 1.5 eV": 1.58}, "shares_at_the_fermi_level_percent": {"V 3d": 68, "Ru 4d": 15, "Fe 3d": 9, "the rest": 7}, "states_at_the_fermi_level_per_eV_per_atom_of_its_element": {"V 3d": 1.39, "Fe 3d": 0.58, "Ru 4d": 0.47}}, "ground_state": {"method": "r²SCAN", "program": "our DFT code", "energy_above_hull_meV_per_atom": 76, "magnetic_order": "ferrimagnetic"}, "notes_on_the_results": {"notes": ["Within 1.5 eV of the Fermi level the density of states, per eV and atom and averaged over about 0.1 eV, is highest (2.07) at +0.80 eV. Within 1.5 eV of the Fermi level it is lowest (0.42) at −0.95 eV."]}, "run_times": {"this_property": ["Our DFT code, r²SCAN single point with density of states (6 atoms, 576 k-points, 3,872-point k-mesh for the density of states, spin-polarised): 52 s on 16 vCPUs (Intel Xeon)."]}}